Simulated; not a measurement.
{"formula": "CaAgGaF6", "space_group": "P-31c", "property": "Seebeck coefficient against doping and temperature", "of": {"carriers": "holes"}, "method": {"name": "Boltzmann equation at a constant relaxation time, on HSE06's bands with spin–orbit coupling, as our own script fitted them to its levels and r²SCAN's", "program": "The DFT code and BoltzTraP2 26.3.1", "known_error": "In our only tests with gaps over 1 eV in r²SCAN, on three oxides and TiCoSb, whose gaps reach 2.2 eV, it fell short of all 14 measured coefficients, typically by a third. Our checks add no k-points between the lines that a note describes, so a value can occasionally be off by several times what they show, above all where many bands cross near an edge, as in a supercell."}, "notes": ["Each mass is that of one parabolic band with as many holes and the same conductivity or Seebeck coefficient.", "The values without an axis are for grains of all orientations side by side.", "While one sign of carrier conducts, the coefficient depends on how the relaxation time changes with energy, and not on its length. The second set of values has scattering in proportion to the density of states, which in doped crystals missed measurements by more, nearly always falling short, and sometimes had the wrong sign.", "Doping only moves the Fermi level in the static crystal's bands, which is crude at 10²¹ per cm³. Phonon drag and polarons are left out, and whether the crystal can be so doped or so heated isn't calculated.", "The remaining notes are on the crystal's structure and ground state.", "r²SCAN puts Cu's and Ag's filled d levels too high, so such a compound's gap is typically 1 to 2 eV too narrow, and can close."], "caution": "Some of these results are doubtful; see the notes after them.", "structure": {"cell": {"a": 5.67, "c": 9.343}, "sites": [["Ag", "2b", 0, 0, 0], ["Ca", "2c", "1/3", "2/3", 0.25], ["Ga", "2d", "2/3", "1/3", 0.25], ["F", "12i", 0.048, 0.3937, 0.6379]], "relaxed_in": "r²SCAN", "starting_structure": "a calculated one from the Alexandria database"}, "values": {"net_doping_per_cm3": [1e+18, 1e+19, 1e+20, 1e+21], "seebeck_coefficient_microvolt_per_K": {"300 K": [806, 608, 409, 210], "600 K": [849, 650, 452, 252], "900 K": [867, 668, 470, 270]}, "seebeck_coefficient_with_scattering_by_density_of_states_microvolt_per_K": {"300 K": [766, 567, 370, 180], "600 K": [833, 635, 436, 238], "900 K": [859, 660, 462, 262]}, "seebeck_coefficient_by_axis_microvolt_per_K": {"a": {"300 K": [803, 605, 406, 206], "600 K": [846, 647, 449, 249], "900 K": [864, 666, 468, 267]}, "c": {"300 K": [810, 612, 414, 214], "600 K": [null, null, null, null], "900 K": [null, null, null, null]}}, "conductivity_over_relaxation_time_1e18_per_ohm_m_s": {"300 K": [0.0034, 0.034, 0.34, 3.2], "600 K": [0.002, 0.02, 0.2, 1.9], "900 K": [null, null, null, null]}, "conductivity_over_relaxation_time_by_axis_1e18_per_ohm_m_s": {"a": {"300 K": [0.0032, 0.032, 0.31, 2.9], "600 K": [0.0018, 0.018, 0.18, 1.7], "900 K": [0.0012, 0.012, 0.12, 1.1]}, "c": {"300 K": [0.004, 0.04, 0.39, 3.7], "600 K": [null, null, null, null], "900 K": [null, null, null, null]}}, "fermi_level_below_the_valence_band_top_eV": {"300 K": [-0.19, -0.13, -0.07, 0.0], "600 K": [-0.43, -0.31, -0.19, -0.07], "900 K": [-0.69, -0.51, -0.33, -0.15]}, "conductivity_mass_in_electron_masses": {"300 K": [8.2, 8.2, 8.3, 8.9], "600 K": [14, 14, 14, 15], "900 K": [null, null, null, null]}, "seebeck_mass_in_electron_masses": {"300 K": [11, 11, 11, 10], "600 K": [7.8, 7.8, 7.8, 7.4], "900 K": [6.0, 6.0, 6.0, 5.7]}, "highest_power_factor_over_relaxation_time_1e10_W_per_m_K2_s": {"300 K": 14, "600 K": 12, "900 K": null}, "doping_at_that_power_factor_per_cm3": {"300 K": 1e+21, "600 K": 1e+21, "900 K": null}, "seebeck_coefficient_at_that_power_factor_microvolt_per_K": {"300 K": 210, "600 K": 252, "900 K": null}, "gap_of_these_bands_eV": 4.53}, "ground_state": {"method": "r²SCAN", "program": "dft", "energy_above_hull_meV_per_atom": 54, "magnetic_order": "none"}, "notes_on_the_results": {"notes": ["The holes are so heavy that they may hop rather than move in bands, which the calculation assumes.", "The bands are r²SCAN's, corrected by a fit to HSE06's own levels at 36 k-points. Near the edges the fit misses a point that is left out of it by about 1 meV, on average.", "The bands have a gap of 4.53 eV, against a gap of 2.96 eV in r²SCAN with spin–orbit coupling.", "Within 0.3 eV of their top, the valence bands have maxima at Γ (one valley), at Γ (one valley, 0.03 eV lower), at a point near k = (0.33, 0.33, 0.31) (2 valleys, 0.05 eV lower), at a point near k = (0.24, 0, 0.5) (one valley, 0.07 eV lower) and further off at other points. Here k is in the reciprocal axes of the conventional cell. Valleys with a barrier of under 15 meV between them count as one. Where two bands cross, the interpolation can make the crossing look like a valley.", "The sums count the calculated bands' states within 1.2 eV of the band edges, with BoltzTraP2's limit on the Fermi function's argument (fd._FD_XMAX) set to 60. For the second set, our script finds the mean squared velocity at each energy in bins of 0.005 meV, on up to eight randomly shifted k-meshes.", "BoltzTraP2 interpolated the bands from 150 k-points that symmetry leaves distinct, and misses further points near the edges by about 2 meV. The crystal's lattice planes lie up to 9.3 Å apart, so each k-point near a band edge was put on a line of 16 across the zone, at right angles to those planes. As a check, the sums were repeated with lines of half as many, and with a Fourier series that is smoother from one line to the next, each time with other random shifts. That changes the given tables of Seebeck coefficients and conductivities by 5% or less, with a coefficient's size taken as at least 86 μV/K and at most 500. Any that it changes by over 5%, or doesn't give, is null, as is an axis's coefficient wherever its conductivity is. So is any mass or power factor that rests on one, or itself changes by over 10%, or whose best doping isn't settled.", "The highest power factor is sought among the dopings of 10¹⁷ to 10²¹ per cm³ that give the coefficient the carriers' own sign, and leave the Fermi level within 0.5 eV of the gap. At 300 and 600 K it is still rising at one of those limits."]}, "run_times": {"this_property": ["r²SCAN+SOC single point with band energies, 3 runs (18 atoms, 48 k-points): from 21 s (bands at 28 k-points) to 32 s (bands at 48 k-points) on 16 vCPUs (Intel Xeon), summing to 74 s.", "Gaussian-process model of a hybrid's correction to the bands, 3 runs: 1 s each on 4 vCPUs (Intel Xeon), summing to 3 s.", "HSE06+SOC single point with band energies, 3 runs (18 atoms, 18 k-points, light settings): from 1.9 min to 2.8 min (both of those: bands at 9 k-points) on 32 vCPUs (Intel Xeon), summing to 6.9 min.", "r²SCAN+SOC single point with band energies, 2 runs (18 atoms, 48 k-points, bands at 56 k-points): 68 to 98 s each on 16 vCPUs (Intel Xeon).", "BoltzTraP2, band interpolation and Boltzmann transport, 3 runs (18 atoms, 12 bands): from 24 s (150 irreducible k-points) to 27 s (78 irreducible k-points) on 4 vCPUs (Intel Xeon), summing to 76 s.", "BoltzTraP2, band interpolation and search for valleys (18 atoms, 12 bands, 44 irreducible k-points): 3 s on 4 vCPUs (Intel Xeon).", "Together these used 4.8 vCPU-hours."]}}